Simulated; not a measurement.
{"material": "ZrB₂ on diamond(001)", "family": "contacts to diamond", "design": {"semiconductor": "diamond", "face": "(001)", "contact": "ZrB2", "termination": null}, "name": "ZrB₂ on diamond(001)", "semiconductor": "diamond", "semiconductor_face": "(001)", "contact": "ZrB2", "contact_structure": "AlB₂ type", "contact_space_group": "P6/mmm", "spin": "none, so any magnetic order is left out", "terminating_element": null, "segregated_element": null, "method": "Periodic cells of alternating semiconductor and contact, each with two interfaces and its own orientation of the contact, which takes the strain. The learned potential PET-MAD chose each cell's endings and arrangement. Our DFT code then relaxed all but the semiconductor's middle in r²SCAN (PAW, 480 eV). A barrier joins r²SCAN's Fermi level to the bulk's HSE06 band edges through the electrostatic potential in that middle, with spin–orbit coupling in the valence edge. It and the interface energy are means of the cell's two interfaces. The interface energy is against the bulk semiconductor and the strained contact, whose strain energy is the learned potential's, at the chemical potentials given, which are in the middle of any range that is left free, and against the pure element for any added atoms. That with no reservoir has each cell at the potentials that favour it least, of those that the two crystals allow. A relaxation has settled once its forces are under 0.12 eV/Å and the next step promises under 0.03 eV, or once they are under 0.35 eV/Å and two steps have gained under 0.03 eV.", "check_against_measurements": {"summary": "This method failed its comparison with measurements on such contacts. Against published hole barriers of 38 contacts on bare or terminated diamond, it was 0.62 eV off (root mean square), and 0.31 eV too high on average. The difference between two contacts or terminations was 0.66 eV off, which ties with the 0.67 eV of predicting none. Compounds and interface energies are unchecked. That comparison came before terminated faces were made to keep their order, and a rerun of most of those cases was no better. The calculated gap is 5.30 eV, against a measured 5.47 (as quoted by Baumann and Nemanich, Journal of Applied Physics 83, 2072, 1998). So these values are this method's, and aren't known to be a real contact's.", "properties": {}}, "notes": ["with one cell, the barrier is that of the arrangement found, and another search could give a different one", "every interface is clean and at 0 K; the search lets the outer 3 to 4 Å of each crystal mix, which for a reactive metal can take up most or all of the contact, as that may be only 11 Å thick", "the search is short and can miss the lowest arrangement, and the barriers have no image lowering or band bending", "the k-mesh is shifted to leave out the zone's centre, so states at a band's very edge aren't sampled; a negative barrier means that the Fermi level lies in the band, and its size is rough", "VASP supplied the band edges' small steps from the k-mesh to the true extrema, and the spin–orbit shift"], "electron_barrier_eV": 4.22, "hole_barrier_eV": 1.08, "hse06_band_gap_eV": 5.3, "interface_energy_J_per_m2": 4.69, "interface_energy_with_no_reservoir_J_per_m2": 5.14, "values_are": "means over the cells", "cells_without_a_result": 0, "barrier_standard_error_eV": 0.14, "barrier_standard_error_is": "from the 0.14 eV by which such a contact's cells usually scatter", "chemical_potentials_against_the_elements_eV": {"C": 0.0, "Zr": -1.6, "B": -0.8}, "cells": [{"contact_face": "(10-10)", "contact_strains_percent": [6.6, -4.9], "area_angstrom2": 57.1, "formula": "C180B46Zr25", "electron_barrier_eV": 4.22, "hole_barrier_eV": 1.08, "interface_energy_J_per_m2": 4.69, "k_mesh": [4, 4, 1], "largest_force_eV_per_angstrom": 0.337, "relaxation_settled": true, "thickest_mixed_layer_angstrom": 0.0, "contact_atoms": 71, "contact_atoms_over_3.6_angstrom_from_the_semiconductors": 45, "structure_from_the_learned_potential": {"lattice_angstrom": [[7.553, 0.0, 0.0], [0.0, 7.553, 0.0], [1.891, -1.019, 31.942]], "species": ["B", "B", "B", "B", "B", "B", "B", "B", "B", "B", "Zr", "Zr", "Zr", "Zr", "Zr", "B", "B", "B", "C", "C", "C", "C", "C", "C", "C", "C", "C", "C", "C", "C", "C", "C", "C", "C", "C", "C", "C", "C", "C", "C", "C", "C", "C", "C", "C", "C", "C", "C", "C", "C", "C", "C", "C", "C", "C", "C", "C", "C", "C", "C", "C", "C", "C", "C", "C", "C", "C", "C", "C", "C", "C", "C", "C", "C", "C", "C", "C", "C", "C", "C", "C", "C", "C", "C", "C", "C", "C", "C", "C", "C", "C", "C", "C", "C", "C", "C", "C", "C", "C", "C", "C", "C", "C", "C", "C", "C", "C", "C", "C", "C", "C", "C", "C", "C", "C", "C", "C", "C", "C", "C", "C", "C", "C", "C", "C", "C", "C", "C", "C", "C", "C", "C", "C", "C", "C", "C", "C", "C", "C", "C", "C", "C", "C", "C", "C", "C", "C", "C", "C", "C", "C", "C", "C", "C", "C", "C", "C", "C", "C", "C", "C", "C", "C", "C", "C", "C", "C", "C", "C", "C", "C", "C", "C", "C", "C", "C", "C", "C", "C", "C", "C", "C", "C", "C", "C", "C", "C", "C", "C", "C", "C", "C", "C", "C", "C", "C", "C", "C", "B", "B", "B", "Zr", "Zr", "Zr", "Zr", "Zr", "B", "B", "B", "B", "B", "B", "B", "B", "B", "B", "Zr", "Zr", "Zr", "Zr", "Zr", "B", "B", "B", "B", "B", "B", "B", "B", "B", "B", "Zr", "Zr", "Zr", "Zr", "Zr", "B", "B", "B", "B", "B", "B", "B", "B", "B", "B", "Zr", "Zr", "Zr", "Zr", "Zr"], "cartesian_positions_angstrom": [[2.767, 2.022, -12.797], [7.221, 0.495, -12.79], [5.73, 3.508, -12.708], [4.259, 6.561, -12.704], [1.222, 5.032, -12.682], [4.274, 2.749, -11.92], [5.711, 7.324, -11.911], [1.208, 1.256, -11.879], [2.698, 5.826, -11.7], [7.315, 4.241, -11.696], [2.13, 3.55, -10.876], [3.491, 0.566, -10.875], [0.324, 6.522, -10.865], [6.458, 1.945, -10.871], [5.006, 5.035, -10.691], [1.202, 1.266, -10.292], [2.584, 6.072, -9.964], [7.454, 3.971, -9.959], [3.866, 3.817, -8.91], [6.243, 6.242, -8.913], [3.842, 6.291, -8.898], [6.218, 3.767, -8.887], [1.336, 6.26, -8.874], [1.174, 3.809, -8.875], [1.267, 1.254, -8.866], [4.262, 1.262, -8.825], [5.858, 1.245, -8.795], [3.856, 2.54, -8.062], [6.239, 7.518, -8.048], [1.294, 7.537, -8.032], [1.238, 2.529, -8.034], [3.855, 7.549, -8.024], [3.804, 5.032, -8.018], [1.259, 5.034, -8.014], [6.274, 5.032, -8.011], [6.234, 2.51, -8.003], [2.543, 2.525, -7.159], [7.546, -0.001, -7.141], [2.555, 0.024, -7.133], [7.534, 2.51, -7.124], [2.527, 5.031, -7.113], [7.556, 5.039, -7.102], [5.036, 5.032, -7.077], [5.037, 2.563, -7.057], [5.042, 7.508, -7.061], [2.536, 1.274, -6.25], [7.539, 1.256, -6.241], [7.55, 6.295, -6.234], [2.528, 6.303, -6.244], [2.53, 3.778, -6.24], [7.551, 3.776, -6.224], [5.035, 1.257, -6.207], [5.036, 6.28, -6.194], [5.036, 3.787, -6.189], [1.264, 6.302, -5.349], [1.265, 1.26, -5.355], [1.266, 3.768, -5.343], [3.778, 1.259, -5.333], [6.291, 1.258, -5.329], [6.295, 3.784, -5.319], [6.303, 6.291, -5.326], [3.776, 3.783, -5.328], [3.774, 6.293, -5.33], [1.262, 5.037, -4.462], [1.256, -0.002, -4.457], [1.265, 2.518, -4.458], [3.772, -0.003, -4.446], [6.297, -0.004, -4.447], [3.769, 2.522, -4.455], [6.3, 2.519, -4.446], [3.765, 5.039, -4.447], [6.302, 5.04, -4.439], [0.0, 0.0, -3.561], [0.0, 2.518, -3.561], [0.0, 5.036, -3.561], [2.518, 0.0, -3.561], [2.518, 2.518, -3.561], [2.518, 5.036, -3.561], [5.036, 0.0, -3.561], [5.036, 2.518, -3.561], [5.036, 5.036, -3.561], [0.0, 1.259, -2.67], [0.0, 3.777, -2.67], [0.0, 6.294, -2.67], [2.518, 1.259, -2.67], [2.518, 3.777, -2.67], [2.518, 6.294, -2.67], [5.036, 1.259, -2.67], [5.036, 3.777, -2.67], [5.036, 6.294, -2.67], [1.259, 6.294, -1.78], [1.259, 1.259, -1.78], [1.259, 3.777, -1.78], [3.777, 6.294, -1.78], [3.777, 1.259, -1.78], [3.777, 3.777, -1.78], [6.294, 6.294, -1.78], [6.294, 1.259, -1.78], [6.294, 3.777, -1.78], [1.259, 7.553, -0.89], [1.259, 2.518, -0.89], [1.259, 5.036, -0.89], [3.777, 7.553, -0.89], [3.777, 2.518, -0.89], [3.777, 5.036, -0.89], [6.294, 7.553, -0.89], [6.294, 2.518, -0.89], [6.294, 5.036, -0.89], [2.518, 5.036, 0.0], [2.518, 0.0, 0.0], [2.518, 2.518, 0.0], [5.036, 5.036, 0.0], [5.036, 0.0, 0.0], [5.036, 2.518, 0.0], [7.553, 5.036, 0.0], [7.553, 0.0, 0.0], [7.553, 2.518, 0.0], [2.518, 6.294, 0.89], [2.518, 1.259, 0.89], [2.518, 3.777, 0.89], [5.036, 6.294, 0.89], [5.036, 1.259, 0.89], [5.036, 3.777, 0.89], [7.553, 6.294, 0.89], [7.553, 1.259, 0.89], [7.553, 3.777, 0.89], [3.777, 3.777, 1.78], [3.777, 6.294, 1.78], [3.777, 1.259, 1.78], [6.294, 3.777, 1.78], [6.294, 6.294, 1.78], [6.294, 1.259, 1.78], [1.259, 3.777, 1.78], [1.259, 6.294, 1.78], [1.259, 1.259, 1.78], [3.777, 5.036, 2.67], [3.777, 7.553, 2.67], [3.777, 2.518, 2.67], [6.294, 5.036, 2.67], [6.294, 7.553, 2.67], [6.294, 2.518, 2.67], [1.259, 5.036, 2.67], [1.259, 7.553, 2.67], [1.259, 2.518, 2.67], [5.036, 2.518, 3.561], [5.036, 5.036, 3.561], [5.036, 0.0, 3.561], [7.553, 2.518, 3.561], [7.553, 5.036, 3.561], [7.553, 0.0, 3.561], [2.518, 2.518, 3.561], [2.518, 5.036, 3.561], [2.518, 0.0, 3.561], [2.518, 3.771, 4.445], [5.047, 1.258, 4.437], [2.519, 1.262, 4.44], [5.036, 3.777, 4.438], [2.516, 6.297, 4.456], [5.03, 6.289, 4.454], [0.006, 1.257, 4.46], [-0.001, 3.791, 4.465], [7.548, 6.29, 4.471], [3.785, 1.271, 5.312], [3.777, 3.766, 5.302], [3.777, 6.297, 5.34], [6.286, 3.78, 5.349], [6.295, 1.252, 5.354], [1.267, 1.264, 5.348], [1.267, 3.784, 5.345], [1.261, 6.302, 5.362], [6.277, 6.281, 5.371], [3.773, 0.047, 6.182], [3.778, 4.992, 6.181], [3.78, 2.515, 6.19], [1.259, 2.511, 6.217], [6.295, 2.517, 6.226], [1.284, 5.061, 6.251], [6.272, 7.533, 6.254], [6.272, 5.032, 6.277], [1.267, 0.012, 6.264], [0.009, 2.514, 7.126], [2.586, 5.031, 7.124], [2.545, 2.515, 7.136], [5.014, 2.519, 7.135], [4.956, 7.563, 7.145], [7.521, 0.015, 7.158], [0.013, 5.028, 7.155], [2.58, 0.026, 7.161], [4.956, 5.01, 7.188], [2.954, 6.3, 7.9], [4.548, 6.282, 7.957], [7.53, 6.3, 7.989], [0.091, 3.743, 7.99], [7.48, 1.294, 7.996], [2.588, 3.784, 8.014], [4.966, 1.267, 8.024], [4.96, 3.731, 8.03], [2.576, 1.295, 8.032], [1.374, 3.585, 9.083], [6.245, 1.472, 9.085], [0.117, 6.26, 9.409], [3.842, 2.505, 9.809], [0.974, 1.013, 9.978], [2.425, 5.591, 9.987], [5.38, 6.968, 9.995], [6.722, 3.98, 10.006], [1.534, 3.295, 10.819], [6.148, 1.707, 10.822], [0.106, 6.285, 10.998], [3.15, 0.213, 11.028], [4.587, 4.786, 11.046], [0.082, 2.501, 11.804], [4.599, 0.973, 11.822], [3.129, 4.027, 11.832], [1.64, 7.039, 11.906], [6.093, 5.511, 11.919], [3.867, 6.278, 12.817], [6.887, 0.239, 12.774], [5.358, 3.235, 12.752], [2.36, 1.766, 12.742], [0.841, 4.762, 12.779], [3.094, 4.003, 13.679], [6.135, 5.515, 13.706], [4.63, 1.0, 13.673], [1.602, 7.039, 13.699], [0.085, 2.502, 13.653], [4.62, 4.758, 14.632], [0.087, 6.274, 14.625], [6.13, 1.751, 14.61], [3.105, 0.245, 14.624], [1.598, 3.258, 14.615], [5.374, 7.034, 15.529], [0.84, 0.997, 15.52], [6.886, 4.009, 15.536], [3.861, 2.506, 15.524], [2.354, 5.518, 15.539], [4.618, 4.764, 16.454], [0.091, 6.271, 16.438], [6.129, 1.757, 16.432], [3.108, 0.242, 16.438], [1.598, 3.257, 16.448], [6.118, 5.515, 17.39], [1.595, 7.03, 17.362], [0.102, 2.512, 17.384], [4.616, 1.001, 17.358], [3.111, 4.012, 17.411], [6.881, 0.237, 18.245], [2.354, 1.754, 18.283], [0.832, 4.749, 18.317], [5.388, 3.278, 18.312], [3.86, 6.276, 18.286]]}, "structure_relaxed_in_r2scan": {"lattice_angstrom": [[7.553, 0.0, 0.0], [0.0, 7.553, 0.0], [1.797, -1.026, 31.936]], "species": ["B", "B", "B", "B", "B", "B", "B", "B", "B", "B", "Zr", "Zr", "Zr", "Zr", "Zr", "B", "B", "B", "C", "C", "C", "C", "C", "C", "C", "C", "C", "C", "C", "C", "C", "C", "C", "C", "C", "C", "C", "C", "C", "C", "C", "C", "C", "C", "C", "C", "C", "C", "C", "C", "C", "C", "C", "C", "C", "C", "C", "C", "C", "C", "C", "C", "C", "C", "C", "C", "C", "C", "C", "C", "C", "C", "C", "C", "C", "C", "C", "C", "C", "C", "C", "C", "C", "C", "C", "C", "C", "C", "C", "C", "C", "C", "C", "C", "C", "C", "C", "C", "C", "C", "C", "C", "C", "C", "C", "C", "C", "C", "C", "C", "C", "C", "C", "C", "C", "C", "C", "C", "C", "C", "C", "C", "C", "C", "C", "C", "C", "C", "C", "C", "C", "C", "C", "C", "C", "C", "C", "C", "C", "C", "C", "C", "C", "C", "C", "C", "C", "C", "C", "C", "C", "C", "C", "C", "C", "C", "C", "C", "C", "C", "C", "C", "C", "C", "C", "C", "C", "C", "C", "C", "C", "C", "C", "C", "C", "C", "C", "C", "C", "C", "C", "C", "C", "C", "C", "C", "C", "C", "C", "C", "C", "C", "C", "C", "C", "C", "C", "C", "B", "B", "B", "Zr", "Zr", "Zr", "Zr", "Zr", "B", "B", "B", "B", "B", "B", "B", "B", "B", "B", "Zr", "Zr", "Zr", "Zr", "Zr", "B", "B", "B", "B", "B", "B", "B", "B", "B", "B", "Zr", "Zr", "Zr", "Zr", "Zr", "B", "B", "B", "B", "B", "B", "B", "B", "B", "B", "Zr", "Zr", "Zr", "Zr", "Zr"], "cartesian_positions_angstrom": [[2.795, 2.019, -12.79], [7.265, 0.508, -12.788], [5.748, 3.508, -12.709], [4.313, 6.572, -12.708], [1.256, 5.039, -12.694], [4.303, 2.736, -11.906], [5.758, 7.344, -11.904], [1.254, 1.264, -11.9], [2.711, 5.796, -11.706], [7.355, 4.283, -11.703], [2.162, 3.555, -10.875], [3.567, 0.553, -10.84], [0.347, 6.525, -10.869], [6.489, 1.971, -10.836], [5.033, 5.038, -10.643], [1.258, 1.265, -10.299], [2.554, 6.127, -9.946], [7.515, 3.944, -9.942], [3.775, 3.822, -8.921], [6.296, 6.254, -8.921], [3.801, 6.3, -8.919], [6.269, 3.774, -8.915], [1.3, 6.267, -8.862], [1.219, 3.804, -8.861], [1.264, 1.259, -8.86], [4.243, 1.279, -8.821], [5.837, 1.237, -8.814], [3.834, 2.556, -8.072], [6.248, 7.516, -8.063], [1.285, 7.547, -8.042], [1.236, 2.524, -8.042], [3.845, 7.554, -8.033], [3.784, 5.04, -8.037], [1.261, 5.036, -8.004], [6.288, 5.035, -8.035], [6.23, 2.518, -8.029], [2.538, 2.518, -7.163], [7.544, 0.007, -7.152], [2.55, 0.024, -7.144], [7.525, 2.495, -7.142], [2.522, 5.033, -7.112], [7.552, 5.028, -7.112], [5.035, 5.032, -7.108], [5.032, 2.573, -7.084], [5.042, 7.503, -7.086], [2.533, 1.27, -6.255], [7.539, 1.256, -6.244], [7.544, 6.294, -6.249], [2.532, 6.301, -6.251], [2.53, 3.773, -6.242], [7.548, 3.765, -6.242], [5.037, 1.26, -6.228], [5.042, 6.279, -6.215], [5.034, 3.791, -6.204], [1.264, 6.303, -5.361], [1.263, 1.254, -5.36], [1.26, 3.769, -5.35], [3.78, 1.257, -5.342], [6.289, 1.256, -5.336], [6.302, 3.779, -5.333], [6.299, 6.289, -5.335], [3.775, 3.781, -5.327], [3.778, 6.293, -5.341], [1.259, 5.039, -4.462], [1.258, -0.002, -4.459], [1.258, 2.512, -4.46], [3.776, -0.004, -4.45], [6.295, -0.005, -4.448], [3.777, 2.515, -4.449], [6.296, 2.519, -4.448], [3.77, 5.043, -4.446], [6.3, 5.035, -4.446], [0.0, 0.0, -3.561], [0.0, 2.518, -3.561], [0.0, 5.036, -3.561], [2.518, 0.0, -3.561], [2.518, 2.518, -3.561], [2.518, 5.036, -3.561], [5.036, 0.0, -3.561], [5.036, 2.518, -3.561], [5.036, 5.036, -3.561], [0.0, 1.259, -2.67], [0.0, 3.777, -2.67], [0.0, 6.294, -2.67], [2.518, 1.259, -2.67], [2.518, 3.777, -2.67], [2.518, 6.294, -2.67], [5.036, 1.259, -2.67], [5.036, 3.777, -2.67], [5.036, 6.294, -2.67], [1.259, 6.294, -1.78], [1.259, 1.259, -1.78], [1.259, 3.777, -1.78], [3.777, 6.294, -1.78], [3.777, 1.259, -1.78], [3.777, 3.777, -1.78], [6.294, 6.294, -1.78], [6.294, 1.259, -1.78], [6.294, 3.777, -1.78], [1.259, 7.553, -0.89], [1.259, 2.518, -0.89], [1.259, 5.036, -0.89], [3.777, 7.553, -0.89], [3.777, 2.518, -0.89], [3.777, 5.036, -0.89], [6.294, 7.553, -0.89], [6.294, 2.518, -0.89], [6.294, 5.036, -0.89], [2.518, 5.036, 0.0], [2.518, 0.0, 0.0], [2.518, 2.518, 0.0], [5.036, 5.036, 0.0], [5.036, 0.0, 0.0], [5.036, 2.518, 0.0], [7.553, 5.036, 0.0], [7.553, 0.0, 0.0], [7.553, 2.518, 0.0], [2.518, 6.294, 0.89], [2.518, 1.259, 0.89], [2.518, 3.777, 0.89], [5.036, 6.294, 0.89], [5.036, 1.259, 0.89], [5.036, 3.777, 0.89], [7.553, 6.294, 0.89], [7.553, 1.259, 0.89], [7.553, 3.777, 0.89], [3.777, 3.777, 1.78], [3.777, 6.294, 1.78], [3.777, 1.259, 1.78], [6.294, 3.777, 1.78], [6.294, 6.294, 1.78], [6.294, 1.259, 1.78], [1.259, 3.777, 1.78], [1.259, 6.294, 1.78], [1.259, 1.259, 1.78], [3.777, 5.036, 2.67], [3.777, 7.553, 2.67], [3.777, 2.518, 2.67], [6.294, 5.036, 2.67], [6.294, 7.553, 2.67], [6.294, 2.518, 2.67], [1.259, 5.036, 2.67], [1.259, 7.553, 2.67], [1.259, 2.518, 2.67], [5.036, 2.518, 3.561], [5.036, 5.036, 3.561], [5.036, 0.0, 3.561], [7.553, 2.518, 3.561], [7.553, 5.036, 3.561], [7.553, 0.0, 3.561], [2.518, 2.518, 3.561], [2.518, 5.036, 3.561], [2.518, 0.0, 3.561], [2.516, 3.774, 4.441], [5.032, 1.261, 4.44], [2.52, 1.261, 4.443], [5.036, 3.774, 4.44], [2.525, 6.296, 4.448], [5.028, 6.293, 4.448], [-0.002, 1.252, 4.457], [-0.004, 3.784, 4.456], [7.558, 6.295, 4.461], [3.776, 1.273, 5.324], [3.779, 3.763, 5.318], [3.777, 6.292, 5.34], [6.281, 3.777, 5.353], [6.28, 1.248, 5.344], [1.269, 1.262, 5.348], [1.265, 3.788, 5.342], [1.275, 6.305, 5.352], [6.282, 6.288, 5.349], [3.775, 0.05, 6.196], [3.78, 4.981, 6.196], [3.776, 2.52, 6.218], [1.261, 2.526, 6.212], [6.299, 2.51, 6.214], [1.286, 5.059, 6.24], [6.268, 7.529, 6.245], [6.281, 5.042, 6.262], [1.274, 0.001, 6.26], [0.004, 2.518, 7.109], [2.576, 5.034, 7.13], [2.522, 2.517, 7.14], [5.035, 2.513, 7.136], [4.975, 7.552, 7.14], [7.53, 0.003, 7.145], [0.026, 5.03, 7.143], [2.568, 0.034, 7.169], [4.984, 4.996, 7.177], [2.97, 6.311, 7.912], [4.565, 6.272, 7.927], [7.554, 6.293, 7.963], [0.042, 3.751, 7.964], [7.516, 1.285, 7.963], [2.544, 3.779, 8.017], [5.016, 1.255, 8.021], [5.042, 3.729, 8.023], [2.513, 1.298, 8.024], [1.303, 3.61, 9.042], [6.266, 1.425, 9.051], [0.023, 6.268, 9.402], [3.796, 2.506, 9.744], [0.929, 1.014, 9.965], [2.357, 5.572, 9.934], [5.278, 6.99, 9.948], [6.667, 3.984, 9.985], [1.472, 3.257, 10.804], [6.116, 1.744, 10.811], [0.029, 6.281, 11.003], [3.078, 0.197, 11.004], [4.533, 4.804, 11.012], [0.023, 2.5, 11.797], [4.523, 0.97, 11.809], [3.088, 4.034, 11.813], [1.572, 7.032, 11.889], [6.042, 5.522, 11.895], [3.804, 6.279, 12.795], [6.82, 0.235, 12.769], [5.296, 3.233, 12.733], [2.309, 1.773, 12.726], [0.79, 4.767, 12.767], [3.04, 4.011, 13.67], [6.078, 5.516, 13.693], [4.564, 0.995, 13.667], [1.539, 7.038, 13.69], [0.024, 2.502, 13.644], [4.564, 4.761, 14.614], [0.029, 6.276, 14.617], [6.069, 1.753, 14.598], [3.046, 0.245, 14.606], [1.54, 3.259, 14.601], [5.316, 7.035, 15.52], [0.783, 1.0, 15.512], [6.828, 4.009, 15.527], [3.804, 2.507, 15.513], [2.296, 5.516, 15.526], [4.562, 4.763, 16.442], [0.034, 6.271, 16.432], [6.067, 1.756, 16.426], [3.05, 0.241, 16.422], [1.538, 3.257, 16.438], [6.067, 5.521, 17.372], [1.541, 7.031, 17.348], [0.037, 2.505, 17.37], [4.555, 1.0, 17.347], [3.053, 4.013, 17.395], [6.827, 0.238, 18.244], [2.288, 1.748, 18.272], [0.768, 4.744, 18.311], [5.335, 3.283, 18.309], [3.812, 6.281, 18.27]]}}], "notes_on_the_results": {"notes": ["the search could add or remove atoms at the chemical potentials given, as if from a reservoir, and the interface energy includes what that gained; had the two crystals been their only source, with pure elements left over, the same cells would give 5.14 J/m², or less if those elements reacted in turn"]}, "run_times": ["structure search with the learned potential PET-MAD (251 atoms): 1,822 s on 16 vCPUs (AMD EPYC).", "r²SCAN relaxation in our DFT code (251 atoms): 334 s on 16 vCPUs (Intel Xeon).", "r²SCAN single point in our DFT code (251 atoms): 504 s on 16 vCPUs (Intel Xeon)."]}